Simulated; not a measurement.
{"formula": "K3FeS3", "space_group": "P2_1/c", "property": "relaxed structure and formation energy", "method": {"name": "r²SCAN+rVV10", "program": "dft", "known_error": "On compounds with a large volume per atom in our tests, it missed measured formation enthalpies by 0.06 eV per atom and volumes by 1.7% on average. Its competing phases and elements may have used any of our builds. Put on one zero, their energies agreed within 0.13 meV per atom in nine of ten, but about one magnetic run in fifty ended in another state."}, "notes": ["The hull is built from a list of measured and predicted phases of these elements, in the same method. Most of those were relaxed by a learned potential and then loosely by DFT, which in a few left the potential's cell as it was.", "In our tests the cohesive energies of 22 transition metals missed by 0.4 eV per atom on average, and a compound carries its elements' errors in proportion.", "A label such as K1 counts that element's sites, in the structure's order.", "The formation energy is relative to bcc K, ferromagnetic bcc Fe and orthorhombic S₈.", "Its gap is called direct or indirect in the zone of the magnetic cell, which is twice as large as the crystal's primitive cell and folds its bands.", "Without a U, the gap in r²SCAN+rVV10 of a compound with moments on an open d shell can be several times too narrow.", "r²SCAN+rVV10 can choose the wrong magnetic order, or give one to a crystal that really has none."], "structure": {"cell": {"a": 7.672, "b": 12.327, "c": 9.96, "beta": 127.49}, "sites": [["K", "4e", 0.1132, 0.133, 0.479], ["K", "4e", 0.1463, 0.0763, 0.8925], ["K", "4e", 0.3747, 0.6871, 0.5793], ["Fe", "4e", 0.4385, 0.0565, 0.3465], ["S", "4e", 0.1447, 0.1671, 0.1891], ["S", "4e", 0.352, 0.6132, 0.8776], ["S", "4e", 0.374, 0.5496, 0.2589]], "relaxed_in": "r²SCAN+rVV10", "before_relaxation": {"source": "a calculated one from the Materials Project", "space_group": "P2_1/c", "cell": {"a": 7.721, "b": 12.545, "c": 10.122, "beta": 127.5}, "sites": [["K", "4e", 0.1199, 0.1295, 0.4756], ["K", "4e", 0.1475, 0.08, 0.8908], ["K", "4e", 0.3671, 0.6897, 0.5788], ["Fe", "4e", 0.4368, 0.0584, 0.3383], ["S", "4e", 0.1514, 0.1702, 0.1868], ["S", "4e", 0.3522, 0.6102, 0.8799], ["S", "4e", 0.3736, 0.5466, 0.2613]]}}, "values": {"formation_energy_eV_per_atom": -1.199, "energy_above_hull_meV_per_atom": 0, "cohesive_energy_eV_per_atom": 3.62, "band_gap_eV": 1.7, "gap_is_direct": false, "least_direct_gap_eV": 1.71, "density_g_per_cm3": 2.39, "volume_Å3_per_atom": 26.69, "magnetic_order": "antiferromagnetic", "kind_of_order_is_decided_in_this_method": true, "net_moment_μB_per_formula_unit": 0.0, "dimensions_of_bonding": 3, "is_polar": false, "nearest_neighbours_Å": {"Fe–S": 2.24, "K–S": 3.07}, "neighbours": {"K1": "5 S at 3.07 to 3.43 Å [1 more S at 3.98 Å]", "K2": "6 S at 3.09 to 3.75 Å, 3 K (1 at 3.62, 1 at 3.73 and 1 at 3.77 Å) and 1 Fe at 3.63 Å", "K3": "7 S at 3.11 to 3.71 Å, 1 Fe at 3.36 Å and 1 K at 3.62 Å", "Fe": "4 S at 2.24 to 2.29 Å [FeS₄ tetrahedron, angles 100 to 114°]", "S1 and S3": "1 Fe at 2.24 to 2.26 Å and 7 K at 3.07 to 3.75 Å", "S2": "2 Fe at 2.27 and 2.29 Å (80° apart) and 4 K at 3.09 to 3.43 Å"}, "shortest_distances_of_other_pairs_Å": {"Fe–Fe": 2.94}, "lowest_mixture_of_other_formulas": [{"formula": "K4Fe2S5", "space_group": "P-1", "share_of_atoms": 0.555, "formation_energy_eV_per_atom": -1.137, "structure_is_by_analogy": true}, {"formula": "K9Fe2S7", "space_group": "P2_13", "share_of_atoms": 0.302, "formation_energy_eV_per_atom": -1.229, "structure_is_from": "the Materials Project"}, {"formula": "K9FeS7", "space_group": "P2_1/c", "share_of_atoms": 0.143, "formation_energy_eV_per_atom": -1.22, "structure_is_from": "the Materials Project"}], "energy_above_that_mixture_meV_per_atom": -23}, "notes_on_the_results": {"notes": ["DFT reaches this structure both by itself and after a learned potential has taken the relaxation's first steps. No distortion of lower symmetry was looked for, except any that an order of spins or orbitals brings, so the crystal may be unstable against one.", "Through its 4 S, Fe shares an edge with 1 Fe. That count leaves out K.", "Another structure of this formula, one built by analogy with a form of Rb₃FeS₃, in space group Cmce, lies 1 meV per atom above the crystal, which counts as a tie, and its volume is about 2% larger."]}, "run_times": {"relaxation_and_ground_state": ["The learned potential PET-OMat, first guess at the structure, which DFT may not use (28 atoms): 8 s on 4 vCPUs (Intel Xeon).", "r²SCAN+rVV10 single point, 32 runs: from 15 s (28 atoms, 12 k-points, spin-polarised) to 73 s (56 atoms, 32 k-points, spin-polarised, light settings) on 16 vCPUs (AMD EPYC), summing to 19 min.", "r²SCAN+rVV10 relaxation, 3 runs (spin-polarised): from 23 s (28 atoms, 12 k-points, 6 steps) to 72 s (28 atoms, 36 k-points, 8 steps) on 16 vCPUs (AMD EPYC), summing to 2.8 min.", "r²SCAN+rVV10 single point with band energies, 3 runs (56 atoms, 36 k-points, spin-polarised): from 1.8 min (bands at 10 k-points) to 2.0 min (bands at 29 k-points) on 16 vCPUs (AMD EPYC), summing to 5.8 min.", "Together these used 7.4 vCPU-hours."]}}